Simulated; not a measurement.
{"formula": "GaAsO4", "space_group": "P3_121", "property": "the elastic constants, and the bulk, shear and Young's moduli", "method": {"name": "small strains, starting from the crystal as relaxed in optB86b-vdW", "program": "VASP 6.6.1", "run_in": "optB86b-vdW", "as_run": ["VASP strained the relaxed crystal, in optB86b-vdW."], "by_quantity": ["bulk modulus: optB86b-vdW, Hill's mean"], "in_general": "The cell is strained slightly along each independent direction, its atoms are relaxed, and the elastic constants are read from the stresses, in the ground state's own method and magnetic order. The moduli are Hill's means for a dense polycrystal at 0 K. They say how a perfect crystal gives at first, and nothing of when it yields or breaks. Our DFT code, VASP or ABINIT gives the forces and stresses, and our own scripts fit the constants to them. Outside our DFT code they also relax the atoms, and they correct VASP's stress for its cutoff."}, "notes": ["VASP strained the relaxed crystal, in optB86b-vdW."], "structure": {"cell": {"a": 4.97, "c": 11.506}, "sites": [["Ga", "3a", 0.4481, 0, "1/3"], ["As", "3b", 0.4457, 0, "5/6"], ["O", "6c", 0.0687, 0.6766, 0.2852], ["O", "6c", 0.0903, 0.699, 0.7972]], "relaxed_in": "optB86b-vdW", "starting_structure": "a measured one from the Crystallography Open Database"}, "values": {"bulk_modulus_in_GPa": 37, "shear_modulus_in_GPa": 21, "Young's_modulus_in_GPa": 54}, "notes_on_the_results": {"notes": ["Elastic constants in GPa (atoms relaxed under strains of about 1%, x along a and y in the plane of a and b): C₁₁ = 53.6, C₁₂ = 22.4, C₁₃ = 24.4, C₃₃ = 98.7, C₄₄ = 26.0, C₁₄ = −2.8.", "A polycrystal, by Hill's mean: bulk modulus 37.3 GPa, shear modulus 21.4 GPa, Young's modulus 53.9 GPa, Poisson's ratio 0.26."]}, "run_times": {"this_calculation": ["The learned potential PET-OMat, finite-difference Hessian to precondition DFT's relaxation, 5 runs (18 atoms): 9 to 17 s each on 4 vCPUs (Intel Xeon), summing to 69 s.", "VASP, optB86b-vdW relaxation in a fixed cell for the elastic constants, 5 runs (18 atoms, 72 k-points): from 80 s (2 steps) to 7.1 min (5 steps) on 32 vCPUs, summing to 22 min.", "Together these used 12 vCPU-hours."]}}